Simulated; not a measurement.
{"formula": "Y2Pd4AlSn3", "space_group": "P-4m2", "property": "optical response and colour of a metal", "method": {"name": "r²SCAN", "program": "dft", "known_error": "In our tests on 21 metals, its reflectance near 633 nm missed the measured one by 4 percentage points in the median, but by 19 to 28 in copper, TiN and AuAl₂, and in an earlier test by 38 in VN."}, "notes": ["The spectrum is that of independent particles, without local fields or spin–orbit coupling. The free electrons' damping isn't calculated, but taken as 0.1 eV. The transitions between bands are smeared by 0.1 eV, and their lifetimes, which would smooth peaks and dips, are left out.", "A reflectance is a flat surface's at normal incidence, and the colour is that of its mirror reflection in daylight. They and ε are means over polarisations. The film is free-standing and has that mean ε, and the sunlight is AM1.5G. The sphere is far smaller than the wavelength, and a value for a range is a mean over photon energy. The dip is the lowest clear local minimum from 390 to 750 nm, and its place is only rough.", "The lowest plasmon is taken as the first energy at which ε₁ rises through zero with an ε₂ under 2, or under 5 if that zero is sharp. The strongest peak of energy loss can lie far higher. Over 8 eV ε₁ often grazes zero, so the plasmon can be many eV wide, and another zero could have counted. Its energy hasn't been tested against measurement."], "values": {"unscreened_plasma_energy_of_free_electrons_eV": 4.82, "least_unscreened_plasma_energy_over_polarisations_eV": 3.94, "polarisation_of_plasmon_and_onset": "across c", "lowest_plasmon_eV": 13.48, "interband_onset_eV": null, "reflectance_percent": {"450 nm": 40, "550 nm": 43, "633 nm": 56, "650 nm": 57}, "permittivity_at_633_nm": {"ε1": -4.5, "ε2": 10}, "dip_in_reflectance": {"wavelength_nm": 390, "reflectance_percent": 36}, "interband_ε2": {"0.5 eV": 63, "0.75 eV": 38, "1 eV": 25, "1.25 eV": 17, "1.5 eV": 12, "2 eV": 9.5, "3 eV": 8.4, "5 eV": 6.2}, "plasmonic_quality_−ε1/ε2_at_633_nm": 0.44, "colour_CIELAB": {"L*": 73, "a*": 5, "b*": 6, "C*": 8}, "sunlight_absorbed_by_an_opaque_piece_percent": 40, "daylight_through_a_10_nm_film_percent": 40, "width_of_hyperbolic_range_eV": 0.0, "absorption_of_a_small_sphere_in_water_um2_per_um3": {"400 to 700 nm": 25, "700 to 1350 nm": 7.2}, "mean_interband_ε2_from_800_to_2500_nm": 28}, "structure": {"cell": {"a": 4.356, "c": 10.939}, "sites": [["Y", "2g", 0, 0.5, 0.2534], ["Pd", "1a", 0, 0, 0], ["Pd", "1b", 0.5, 0.5, 0], ["Pd", "2g", 0, 0.5, 0.6295], ["Al", "1c", 0.5, 0.5, 0.5], ["Sn", "1d", 0, 0, 0.5], ["Sn", "2g", 0, 0.5, 0.8642]], "relaxed_in": "r²SCAN", "starting_structure": "a guess, made by putting other elements into a known structure and scaling its cell"}, "ground_state": {"method": "r²SCAN", "program": "dft", "energy_above_hull_meV_per_atom": 90, "magnetic_order": "none"}, "notes_on_the_results": {"notes": ["The free electrons' plasma energy is 4.82 eV (5.2 across c and 3.9 along c). The plasmon is given for light polarised across c, where the crystal conducts best. That polarisation's ε₁ first rises through zero at 2.90 eV, but with an ε₂ of 8.1 that is too damped to count as a plasmon. The lowest zero that is sharp, or has little loss, is the plasmon at 13.48 eV.", "Up to 8 eV, the mean ε₂ of the transitions between bands has a local peak of 11 at 3.6 eV. For light polarised across c, the ε₂ of the transitions between bands is already over 1 at 0.3 eV, the lowest energy that is looked at, so no onset is given. A clear window, in which it stays under 1 just above the plasmon, is looked for only where the plasmon lies under 5 eV.", "At 633 nm, by axis, ε is −3.0 + 12i across c and −7.5 + 6.9i along c. Depending on the polarisation, it reflects 51% across c and 66% along c, a contrast of 15 points.", "Between 0.5 and 5 eV, a small sphere of it in water absorbs with its most prominent peak at 2.12 eV, where its cross-section for each volume is 26 μm² per μm³ and ε is −3.4 + 5.9i for the polarisation that absorbs most. By 5 eV that cross-section has risen further, to 72. The sphere's plasmon needs ε₁ near −3.5 and a small ε₂.", "From 4.91 eV to 5.58 eV, ε₁ is negative for one polarisation and positive for another, and that is the widest of several such stretches. But to count as hyperbolic it has to be larger in size than ε₂ in both, and no such range is 0.05 eV wide. Within that stretch it comes nearest at 5.40 eV, where ε is 0.39 + 6.3i across c and −1.9 + 5.1i along c."]}, "run_times": {"this_property": ["r²SCAN single point with independent-particle optics (10 atoms, 294 k-points, 147-point k-mesh for the optics, 163 bands, k·p interpolation between the k-points): 2.2 min on 4 vCPUs (AMD EPYC)."]}}